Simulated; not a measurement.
{"formula": "Ag2AuAlF6", "space_group": "C2/m", "property": "refractive index and optical absorption", "method": {"name": "r²SCAN by independent particles, moved to HSE06's gap, without excitons, local fields, phonons or spin–orbit coupling", "program": "dft", "known_error": "In our tests on 54 crystals with direct gaps over 1.2 eV, it missed the refractive index measured below the gap by 3% on average, while Abbe numbers were about a quarter too high, and absorption near the edge was often only half the measured."}, "notes": ["If p, d or f levels of Au form a band edge, spin–orbit coupling mixes them, which can brighten a weak or forbidden transition, though not one that parity forbids, and can shrink the spread between polarisations.", "The onsets share the error of HSE06's gap. In our tests on 80 compounds of Cu or Ag, HSE06 missed the measured gap by 0.35 eV on average, and was usually too narrow.", "The remaining notes are on the crystal's structure and ground state.", "r²SCAN puts Cu's and Ag's filled d levels too high, so such a compound's gap is typically 1 to 2 eV too narrow, and can close."], "values": {"refractive_index_at_long_wavelengths": 1.85, "electronic_permittivity": 3.41, "refractive_index_at_589_nm": 1.92, "refractive_index_at_589_nm_by_polarisation": {"perpendicular to the bc plane": 1.77, "along b": 1.85, "along c": 2.12}, "birefringence_at_long_wavelengths": 0.258, "birefringence_at_589_nm": 0.346, "abbe_number": 14, "onset_of_direct_absorption_at_1_per_μm_eV": 3.24, "onset_above_band_gap_eV": 0.22, "onset_of_direct_absorption_at_10_per_μm_eV": 3.7, "direct_absorption_at_589_nm_per_μm": 0, "efficiency_of_an_ideal_solar_cell_0.5_μm_thick_by_direct_absorption_percent": 2.5}, "structure": {"cell": {"a": 6.937, "b": 8.334, "c": 5.043, "beta": 111.84}, "sites": [["Ag", "4g", 0, 0.1757, 0], ["Au", "2c", 0, 0, 0.5], ["Al", "2d", 0, 0.5, 0.5], ["F", "4i", 0.3141, 0, 0.6873], ["F", "8j", 0.149, 0.3477, 0.7383]], "relaxed_in": "r²SCAN", "starting_structure": "a calculated one from the Alexandria database"}, "ground_state": {"method": "r²SCAN", "program": "dft", "energy_above_hull_meV_per_atom": 47, "magnetic_order": "none"}, "notes_on_the_results": {"notes": ["Every transition is moved up by 1.23 eV, which makes the least direct gap 3.11 eV, as in HSE06. The band gap in HSE06 is 3.02 eV, and without phonons nothing is absorbed between the two.", "The transition across r²SCAN's least direct gap, at Γ, is forbidden or nearly so: its Kane energy 2|p|²/m is under 0.01 eV. No transition at that point up to 3.0 eV higher has a mean Kane energy of 1 eV.", "Some polarisation reaches 1 per μm at 3.17 eV, and at 3.66 eV all of them do, a spread of 0.48 eV. The first polarisation lies at 55° from a and the last along b, 90° apart.", "Up to 10 eV, the mean ε₂, smoothed, has peaks of 4.5 at 3.9 eV and 2.7 at 7.5 eV.", "Sunlight (AM1.5G) offers 1.8 mA/cm² above the band gap of 3.02 eV, of which a film 500 nm thick on a mirror, with no reflection at its front, absorbs 1.0 by direct transitions. With only the radiative loss of a perfect absorber with that gap, a film's efficiency would be 2.5%."]}, "run_times": {"this_property": ["HSE06 single point with band energies (10 atoms, 80 k-points, bands at 5 k-points): 19 s on 16 vCPUs (AMD EPYC).", "r²SCAN single point with independent-particle optics, 2 runs (10 atoms, 150 k-points): 25 s (1 k-point for the optics, 15 empty bands) and 5.7 min (30 empty bands) on 4 vCPUs (AMD EPYC).", "Together these used 30 vCPU-minutes."]}}